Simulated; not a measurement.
{"formula": "HgCdTe2", "space_group": "Pmn2_1", "property": "surface energy and band edges", "of": {"face": "(1 1 0)", "termination": "HgCdTe2, with HgCdTe2 at 1.33 Å beneath it as cut"}, "method": {"name": "r²SCAN+rVV10 on a slab, with HSE06 for the band edges that are marked so", "program": "dft", "known_error": "In our tests on ten faces, ionisation energies were on average 0.4 eV off in HSE06 and 0.8 in r²SCAN, and up to 1.1 and 1.7 too low (MgO), and seven faces' affinities 0.3 and 0.4 eV off on average, and up to 0.9 and 1.2; the surface energy is untested."}, "notes": ["The cut breaks 2.9 Cd–Te (2.82 Å) and 2.9 Hg–Te (2.82 Å) bonds per nm², for the two new faces together.", "The slab is bare and stoichiometric. A learned potential (PET-OMat) chose its cut and starting positions, from which r²SCAN+rVV10 relaxed it, with its middle held. A reconstruction may have been missed.", "The remaining notes are on the crystal's structure and ground state.", "The ground state's two gaps alone don't show whether spin–orbit coupling has inverted the bands.", "With spin–orbit coupling a gap in r²SCAN+rVV10 is usually too narrow, unless the bands are inverted, so it needn't be nearer the real one than the gap without."], "caution": "Some of these results are doubtful; see the notes after them.", "values": {"surface_energy_J_per_m2": 0.27, "ionisation_energy_eV": 5.25, "electron_affinity_eV": 4.94, "ionisation_energy_hse06_eV": 5.47, "electron_affinity_hse06_eV": 4.75, "gap_at_face_eV": 0.31, "tensile_surface_stress_averaged_over_directions_N_per_m": 0.2, "outer_atoms_move_out_from_slab_middle_A": {"Te": 0.24, "Hg": -0.7, "Cd": -0.72}}, "structure": {"cell": {"a": 4.604, "b": 7.965, "c": 7.568}, "sites": [["Hg", "2a", 0, 0.0829, 0], ["Cd", "2a", 0, 0.4177, 0.4997], ["Te", "2a", 0, 0.0841, 0.3739], ["Te", "2a", 0, 0.4173, 0.8729]], "relaxed_in": "r²SCAN+rVV10", "starting_structure": "a calculated one from the Alexandria database", "slab": {"atoms": 40, "thickness_A": 19.9, "surface_cell": {"a": 7.57, "b": 9.2, "gamma": 90.0}}}, "ground_state": {"method": "r²SCAN+rVV10", "program": "dft", "energy_above_hull_meV_per_atom": 9, "magnetic_order": "none"}, "notes_on_the_results": {"notes": ["The values leave out spin–orbit coupling, which takes the crystal's gap from 0.31 to 0.08 eV, and can move both band edges. If it inverts the bands, the real face may have states that cross the gap.", "The remaining notes are on the crystal's structure and ground state.", "In r²SCAN+rVV10, a gap as narrow as this crystal's is often half the real one, or less."]}, "run_times": {"this_property": ["The learned potential PET-OMat, first guess at the structure, which DFT may not use (8 atoms): 13 s on 4 vCPUs (AMD EPYC).", "The learned potential PET-OMat, screening and relaxations of candidate slabs, 4 runs (at most 128 atoms): from 44 s (1 face) to 2.6 min (13 faces) on 16 vCPUs, summing to 4.9 min.", "r²SCAN+rVV10 relaxation in a fixed cell, 8 runs (cell with vacuum): from 29 s (16 atoms, 15 k-points, 5 steps) to 1.8 min (48 atoms, 9 k-points, 7 steps) on 16 vCPUs (AMD EPYC), summing to 8.4 min.", "r²SCAN+rVV10 single point, 13 runs: from 16 s (16 atoms, 80 k-points) to 96 s (48 atoms, 16 k-points, cell with vacuum) on 16 vCPUs (AMD EPYC), summing to 9.5 min.", "r²SCAN+rVV10 single point, 5 runs: from 23 s (8 atoms, 140 k-points) to 61 s (24 atoms, 6 k-points, cell with vacuum) on 4 vCPUs (AMD EPYC), summing to 3.0 min.", "r²SCAN+rVV10 single point with band energies, 4 runs (cell with vacuum): from 72 s (24 atoms, 28 k-points, bands at 22 k-points) to 4.4 min (48 atoms, 16 k-points, bands at 14 k-points) on 16 vCPUs, summing to 9.7 min.", "r²SCAN+rVV10 single point with band energies, 2 runs (8 atoms, bands at 1 k-point): 14 s (54 k-points) and 17 s (72 k-points) on 4 vCPUs (AMD EPYC).", "HSE06 single point (8 atoms, 54 k-points): 23 s on 16 vCPUs (AMD EPYC).", "HSE06 single point, 4 runs (cell with vacuum): from 8.5 min (16 atoms, 12 k-points) to 48 min (32 atoms, 6 k-points) on 16 vCPUs (AMD EPYC), summing to 90 min.", "Together these used 33 vCPU-hours.", "These runs were for 4 cuts of its faces together."]}}